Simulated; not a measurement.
{"formula": "Na5YbNbP4", "space_group": "Cc", "property": "orbital make-up of the electronic states", "method": {"name": "r²SCAN, with Löwdin's projections of the states", "program": "our DFT code", "known_error": "In our tests on 61 crystals, our DFT code and VASP agreed within 0.05 eV on a centre and 1 point on a share nine times in ten, but another choice of orbitals often changes a share by 10 to 60% of itself, and typically moves a centre by 0.1 eV, or by 0.3 for an early metal's d and 0.7 for a metal's p."}, "notes": ["Our DFT code projects the states on free atoms' orbitals, made orthogonal by Löwdin's method, and our own script averages over energy, so counts and shares are approximate.", "A shell's centre is the mean energy of the middle 80% of its filled states, over all its element's atoms, and its marks are the means around their 10% and 90% points. Its count includes its share of the bonds, so a formally empty shell has one too.", "The shares of the highest filled and the lowest empty state are means over any states that are degenerate with them. Those within 0.3 eV can differ, since a flatter band nearby can outweigh that state.", "The rest of the states lies in shells that aren't named, such as most elements' outer s, or in no orbital, as between the atoms. Most metals' empty p shells aren't projected on, so their neighbours' counts and shares take in part of that weight.", "The d shell of Yb is wide enough to take in part of the neighbours' states, so its weight in the filled states can be too high.", "These states are calculated without spin–orbit coupling, which would split Yb 4f, and could mix or swap the make-up of the band edges.", "The remaining notes are on the crystal's structure and ground state.", "r²SCAN binds trivalent Yb too weakly, by about 0.6 eV for each Yb atom beyond its usual error, and divalent YbCl₂ by 0.4, in our tests against measurement.", "r²SCAN puts ytterbium's filled 4f states too high, so the real gap may be much wider than r²SCAN's.", "With spin–orbit coupling a gap in r²SCAN is usually too narrow, so it needn't be nearer the real one than the gap without."], "values": {"filled_shells": {"Yb 5d": {"electrons_per_atom": 1.7, "centre_eV": null, "lower_mark_eV": null, "upper_mark_eV": -1.7}, "Yb 4f": {"electrons_per_atom": 13.8, "centre_eV": -0.08, "lower_mark_eV": -0.1, "upper_mark_eV": 0.0}, "Nb 4d": {"electrons_per_atom": 4.2, "centre_eV": null, "lower_mark_eV": null, "upper_mark_eV": -2.3}, "P 3p": {"electrons_per_atom": 4.2, "centre_eV": -2.67, "lower_mark_eV": -3.8, "upper_mark_eV": -1.6}}, "shares_within_0.3_eV_of_the_valence_band_top_percent": {"Yb 4f": 97, "P 3p": 1, "Nb 4d": 1, "the rest": 1}, "shares_within_0.3_eV_of_the_conduction_band_bottom_percent": {"Nb 4d": 36, "Yb 5d": 28, "P 3p": 17, "Yb 4f": 5, "the rest": 15}, "shares_of_the_highest_filled_state_percent": {"Yb 4f": 96, "P 3p": 4, "the rest": 1}, "shares_of_the_lowest_empty_state_percent": {"Yb 5d": 39, "Nb 4d": 27, "P 3p": 14, "Yb 4f": 7, "the rest": 14}}, "structure": {"cell": {"a": 9.174, "b": 15.996, "c": 7.124, "beta": 92.69}, "sites": [["Na", "4a", 0, 0.034, 0], ["Na", "4a", 0.0097, 0.3595, 0.333], ["Na", "4a", 0.2256, 0.4307, 0.7934], ["Na", "4a", 0.2895, 0.0697, 0.3531], ["Na", "4a", 0.3006, 0.2649, 0.4969], ["Yb", "4a", 0.2067, 0.2364, 0.0073], ["Nb", "4a", 0.0057, 0.1662, 0.6087], ["P", "4a", -0.0014, 0.3071, 0.7242], ["P", "4a", 0.0154, 0.1729, 0.2737], ["P", "4a", 0.2165, 0.0995, 0.7452], ["P", "4a", 0.2832, 0.3999, 0.189]], "relaxed_in": "r²SCAN", "starting_structure": "a guess, made by putting other elements into another crystal's structure, and relaxing or resizing it with learned potentials"}, "ground_state": {"method": "r²SCAN", "program": "our DFT code", "energy_above_hull_meV_per_atom": 8, "magnetic_order": "none"}, "notes_on_the_results": {"notes": ["Part of Yb 5d lies far down, among the s bands, which pull its lower mark down to −10.1 eV, and can pull its centre too, which comes out at −4.39 eV, so neither is given as a value.", "Part of Nb 4d lies far down, among the s bands, which pull its lower mark down to −7.1 eV, and can pull its centre too, which comes out at −3.31 eV, so neither is given as a value.", "Energies are from the valence-band top, and states are counted down to −12 eV, or −17 for Yb 5d, Nb 4d and P 3p. A shell may have gaps between its marks, so its centre is a mean and needn't be a level. Weight in a distant band can pull a mark far out, and the centre too.", "The remaining notes are on the crystal's structure and ground state.", "Spin–orbit coupling takes the ground state's density of states at the Fermi level from 0.00 to 0.84 per eV per atom."]}, "run_times": {"this_property": ["Our DFT code, r²SCAN single point with density of states (22 atoms, 4×4×4 k-mesh, 392-point k-mesh for the density of states): 2.9 min on 16 vCPUs (Intel Xeon)."]}}